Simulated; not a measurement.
{"formula": "MgZr2Ru5B2", "space_group": "P4/mbm", "property": "Mössbauer parameters", "of": {"nucleus": "99Ru"}, "method": {"name": "r²SCAN", "program": "dft", "known_error": "In our tests its isomer shifts missed 11 measured ones by 0.06 mm/s on average, of a range of 1.9."}, "notes": ["The parameters are for atoms at rest. Velocities are for the γ ray of 89.4 keV. The coupling is eQVzz, for the excited level's tabulated quadrupole moment Q of +231 mb (Stone, IAEA, INDC(NDS)-0833, 2021). A site's number counts its element's sites in the structure's order.", "The isomer shift is against Ru metal, from the density at the nucleus by a straight line that is fitted to the measured shifts of 11 sites. Four of those are complex ions, which we calculated in salts of our own choice. We haven't compared this nucleus's calculated couplings with measured ones."], "values": {"sites": {"Ru1": {"isomer_shift_mm_per_s": -0.11, "quadrupole_coupling_mm_per_s": -0.68, "Vzz_1e21_V_per_m2": -8.74, "asymmetry": 0.34, "Vzz_axis": "at right angles to c"}, "Ru2": {"isomer_shift_mm_per_s": -0.23, "quadrupole_coupling_mm_per_s": 0.21, "Vzz_1e21_V_per_m2": 2.74, "asymmetry": 0.63, "Vzz_axis": "at right angles to c"}}, "mean_isomer_shift_mm_per_s": -0.21}, "structure": {"cell": {"a": 9.368, "c": 3.103}, "sites": [["Mg", "2a", 0, 0, 0], ["Zr", "4g", 0.1752, 0.6752, 0], ["Ru", "2c", 0, 0.5, 0.5], ["Ru", "8j", 0.072, 0.2193, 0.5], ["B", "4g", 0.3748, 0.8748, 0]], "relaxed_in": "r²SCAN", "starting_structure": "a calculated one from the Alexandria database"}, "ground_state": {"method": "r²SCAN", "program": "dft", "energy_above_hull_meV_per_atom": 17, "magnetic_order": "none"}, "notes_on_the_results": {"notes": ["At Ru2, a coarser mesh of k-points changes the quadrupole coupling by 0.01 mm/s.", "By Löwdin's projections, Ru1's d orbitals hold 7.29 electrons, and dxy + dx²−y² − (dxz + dyz)/2 − dz² is +0.16, with z along the axis of Vzz; Ru2's d orbitals hold 7.45 electrons, and dxy + dx²−y² − (dxz + dyz)/2 − dz² is −0.08, with z along the axis of Vzz. These counts move charge from anions to cations, so they compare only between sites with like neighbours, and to about 0.03 electron. A positive imbalance makes Vzz more positive, but uneven p orbitals, which aren't counted, often outweigh it."]}, "run_times": {"this_property": ["r²SCAN single point with electric field gradients, 2 runs (20 atoms): 12 s (324 k-points) and 20 s (700 k-points) on 16 vCPUs (Intel Xeon).", "r²SCAN single point (20 atoms, 324 k-points): 22 s on 16 vCPUs (Intel Xeon).", "Together these used 14 vCPU-minutes."]}}